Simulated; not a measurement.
{"formula": "Fe5Zn2Al", "space_group": "I4/mmm", "property": "Bader charges", "method": {"name": "r²SCAN, with Bader's analysis of the density", "program": "our DFT code", "known_error": "In our tests on over 100 crystals, our DFT code's and VASP's mean charges of an element differed by 0.01 e in the median, and by about 0.3 e at most, in perchlorates, where our DFT code's match a calculation with all the electrons."}, "notes": ["Sites are numbered by element in the order of the structure's list, and are given only where an element's atoms differ by 0.05 e or more.", "A Bader charge is not an oxidation state: in a salt it's usually smaller, and in an alloy it also counts how the atoms share the space.", "Our own script averages the atoms' charges, and gives any maximum of the density on a bond between two like atoms of a non-metal or metalloid to those atoms.", "Electrons between the atoms, as in an electride, count as an atom's unless the density has a maximum there.", "The remaining notes are on the crystal's structure and ground state.", "r²SCAN puts the magnetic metals Cr, Fe and Co too low in energy beside many of their compounds, so one that has been made can seem unstable, most of all where that element is among its competing phases.", "r²SCAN can give a metal moments that are too large, or that the real one lacks, and can choose the wrong order."], "structure": {"cell": {"a": 3.575, "c": 15.489}, "sites": [["Fe", "2a", 0, 0, 0], ["Fe", "8g", 0, 0.5, 0.1242], ["Zn", "4e", 0, 0, 0.2476], ["Al", "2b", 0, 0, 0.5]], "relaxed_in": "r²SCAN", "starting_structure": "a calculated one from the Alexandria database"}, "values": {"mean_charges_e": {"Fe": -0.23, "Zn": -0.11, "Al": 1.35}, "charges_of_unlike_sites_e": {"Fe1": -0.61, "Fe2": -0.13}, "mean_basin_volumes_Å3": {"Fe": 13.2, "Zn": 12.7, "Al": 7.8}}, "ground_state": {"method": "r²SCAN", "program": "our DFT code", "energy_above_hull_meV_per_atom": 25, "magnetic_order": "ferromagnetic"}, "run_times": {"this_property": ["Our DFT code, r²SCAN single point with Bader charges (8 atoms, 1,125 k-points, spin-polarised): 88 s on 4 vCPUs (AMD EPYC)."]}}